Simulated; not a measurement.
{"material": "amorphous ZrO₂", "defect": "Cl in place of O", "method": "These results are calculated by density functional theory, in the hybrid HSE06 unless a key names another functional. The film is modelled by 6 periodic cells, with no surface, which were chosen from 12 for a low energy and a wide gap. First the learned potential PET-MAD-S 1.6 quenched them from the melt at about 70 K/ps, with springs to keep hot anions from pairing. r²SCAN then aged each by keeping whichever of over 100 local disturbances lowered it, and r²SCAN+rVV10 relaxed it to zero stress. Plain r²SCAN then relaxed its atoms once more. Each site is a random O atom of a cell. The film only relaxes about the defect, and isn't melted or annealed with it, so an impurity that was there during growth may be bonded otherwise. Our plane-wave PAW DFT code relaxed each charge at fixed volume and spin, first in r²SCAN (500 eV) from distorted starts and from the neighbouring charges' structures, and then in HSE06 (450 eV) from the best of those, at Γ. Spin–orbit coupling and zero-point motion are left out. Charged cells have Kumagai and Oba's correction, and vertical levels that of Gake et al., both in our own code, with the film's dielectric constants from perturbation theory in r²SCAN, at Γ in one to three of its cells.", "known_error": "In our tests, mostly on vacancies, H and main-group guests in oxides and nitrides, a site's thermodynamic level in HSE06 moved by 0.05 eV in VASP at the same structures (root mean square), by 0.2 in a cell four times as large, and by 0.2 with 60% more starts, which moved a mean of six sites by 0.1. Most hardly moved, and a few by 1 eV or more. Those starts moved HSE06's vertical levels by 0.4 eV, and formation energies in both HSE06 and r²SCAN by 0.2, apart from two sites in Si₃N₄. Where we compared them, HSE06's gaps of such cells lay from about 1.5 eV under measured ones (SiO₂ and AlN) to about 1 over (Nb₂O₅), so whether a level near an edge is in a real film's gap isn't settled.", "check_against_measurements": "In HSE06, eleven vertical levels in amorphous oxides were 0.9 eV from measured absorption, photoemission and detrapping energies (root mean square), which misses our bar of 0.6, though an absorption also has the attraction that these leave out. The error in a change was 1.2 eV, against 2.1 for predicting none. HSE06's thermodynamic levels in two silicate glasses failed against redox potentials in melts: under 80% of pairs were in order, and changes were worse than predicting none. A melt compensates each charge and these cells don't, and the errors follow the defect's charge, by about 1 eV for each unit.", "definitions": "A level is the Fermi level at which two relaxed charges are equal in energy, whatever barrier lies between them. A vertical level keeps the atoms of its first charge, and has no attraction between electron and hole. Each method's edges are its own highest filled and lowest empty levels of the same cell with nothing added. They can be tail states, and they and the film's own traps can lie on the miscoordinated atoms that a fast quench leaves. U is the level at which a charge gains an electron less that at which it loses one. It is given only at sites where every carrier is on or beside the defect, so its mean needn't be the difference of the mean levels. A carrier counts as spread if under about half of it lies in a sphere of 15 atoms' volume. So small a cell can't hold a shallow, hydrogen-like state. A state with no unpaired electron is spin-restricted. Each method has its own state of each charge, which is the lowest that it found, except that one with a spread carrier has to be 0.7 eV lower to count, and one with a carrier trapped elsewhere 0.5 eV. Charges that weren't tried can be lower, as the film itself can trap further carriers. A bond is any contact within 0.45 Å of the covalent radii's sum that no third atom bridges at over 80°. Formation energies have the Fermi level at the method's own valence edge, and exchange atoms with Cl₂ molecules and O₂ molecules. They leave out what the glass itself gained, where undoing the defect shows a gain. An atom's spin or share is that in its Voronoi cell.", "charges_tried": ["+1", "0", "−1"], "site": "5 of 6", "place_angstrom": [6.17, 8.89, 4.09], "bonds_of_the_O_that_was_there_in_r2scan": "Zr at 2.06, Zr at 2.09, Zr at 2.23 Å", "the_host_cells_atoms_by_number_of_bonds_in_r2scan": {"O": {"2": 2, "3": 42, "4": 27, "5": 1}, "Zr": {"5": 1, "6": 13, "7": 16, "8": 6}}, "structure_before_relaxing_made_from_the_r2scan_host": {"lattice_angstrom": [[11.204, 0.225, 0.148], [0.222, 10.818, -0.21], [0.147, -0.21, 11.094]], "positions_angstrom": {"O1": [10.89, 10.2, 6.5], "O2": [0.36, 4.47, 8.98], "O3": [2.7, 1.7, 4.26], "O4": [1.97, 10.28, 7.81], "O5": [10.08, 2.82, 10.54], "O6": [5.48, 2.83, 4.78], "O7": [5.04, 0.45, 3.21], "O8": [1.92, 9.09, 10.5], "O9": [4.14, 3.15, 9.76], "O10": [0.84, 1.11, 2.37], "O11": [7.77, 1.85, 2.73], "O12": [2.63, 1.55, 0.39], "O13": [1.19, 3.8, 0.32], "O14": [4.67, 7.08, 9.78], "O15": [3.24, 2.9, 6.46], "O16": [1.28, 7.68, 4.29], "O17": [2.52, 5.21, 7.84], "O18": [7.47, 0.06, 6.06], "O19": [2.7, 5.44, 1.47], "O20": [10.28, 1.81, 4.56], "O21": [6.87, 7.38, 0.7], "O22": [0.3, 4.13, 6.04], "O23": [10.19, 2.56, 7.76], "O24": [10.8, 9.93, 1.43], "O25": [4.38, 7.54, 1.71], "O26": [7.12, 6.85, 3.22], "O27": [11.03, 7.25, 10.78], "O28": [4.79, 0.23, 5.97], "O29": [9.69, 4.94, 4.52], "O30": [9.7, 10.87, 9.05], "O31": [9.7, 5.46, 0.85], "O32": [10.07, 2.91, 2.05], "O33": [9.14, 7.84, 1.9], "O34": [2.51, 10.11, 5.38], "O35": [2.15, 5.13, 4.26], "O36": [9.0, 8.88, 10.55], "O37": [9.23, 0.97, 0.76], "O38": [6.36, 2.26, 7.9], "O39": [8.51, 8.19, 6.68], "O40": [6.8, 10.05, 9.03], "O41": [8.43, 10.26, 3.4], "O42": [9.81, 7.74, 4.38], "O43": [4.18, 0.34, 8.48], "O44": [7.2, 5.64, 5.64], "O45": [0.42, 6.78, 6.59], "O46": [3.89, 7.79, 4.62], "O47": [4.35, 9.53, 10.66], "O48": [1.83, 1.82, 8.64], "O49": [10.95, 10.18, 3.94], "O50": [1.6, 7.66, 1.62], "O51": [2.91, 10.03, 2.82], "O52": [8.48, 4.42, 7.31], "O53": [7.82, 2.66, 5.45], "O54": [4.72, 5.53, 3.45], "O55": [4.66, 5.13, 5.95], "O56": [5.74, 7.42, 6.9], "O57": [7.32, 7.23, 9.29], "O58": [0.99, 1.46, 6.32], "O59": [2.79, 7.69, 7.61], "O60": [0.53, 0.34, 10.2], "O61": [7.14, 1.96, 10.75], "O62": [0.31, 8.46, 8.47], "O63": [6.81, 9.99, 0.74], "O64": [9.6, 6.25, 8.82], "O65": [7.54, 4.67, 2.09], "O66": [2.15, 6.25, 10.26], "O67": [5.98, 4.94, 8.21], "O68": [3.77, 3.03, 2.38], "O69": [11.19, 6.23, 2.79], "O70": [7.97, 4.44, 10.28], "O71": [5.27, 4.54, 0.44], "Zr72": [6.42, 3.89, 6.37], "Zr73": [3.07, 7.94, 0.08], "Zr74": [6.74, 1.24, 4.27], "Zr75": [5.82, 5.89, 1.76], "Zr76": [6.13, 8.51, 10.31], "Zr77": [9.62, 4.12, 9.04], "Zr78": [8.42, 3.24, 0.89], "Zr79": [3.2, 1.03, 2.34], "Zr80": [0.26, 2.06, 0.53], "Zr81": [7.96, 0.06, 10.62], "Zr82": [11.11, 0.8, 8.26], "Zr83": [11.08, 8.49, 2.81], "Zr84": [0.84, 6.49, 8.65], "Zr85": [8.92, 6.85, 10.73], "Zr86": [10.99, 9.47, 10.43], "Zr87": [6.07, 3.49, 9.68], "Zr88": [9.68, 0.8, 2.75], "Zr89": [4.27, 6.28, 7.85], "Zr90": [3.67, 3.69, 4.51], "Zr91": [6.09, 0.3, 7.6], "Zr92": [0.67, 5.75, 0.69], "Zr93": [7.34, 8.83, 2.36], "Zr94": [0.93, 0.61, 4.47], "Zr95": [1.55, 3.49, 7.53], "Zr96": [9.26, 9.5, 5.44], "Zr97": [7.84, 6.55, 7.5], "Zr98": [3.29, 3.73, 0.51], "Zr99": [2.96, 0.88, 6.88], "Zr100": [2.69, -0.08, 9.9], "Zr101": [9.7, 3.31, 5.79], "Zr102": [1.42, 8.63, 6.53], "Zr103": [9.01, 5.92, 2.86], "Zr104": [5.75, 6.85, 4.9], "Zr105": [2.85, 6.77, 3.14], "Zr106": [4.32, 9.78, 4.24], "Zr107": [0.25, 5.83, 4.84], "Cl108": [6.17, 8.89, 4.09]}}, "gap_in_hse06_ev": 5.26, "gap_in_r2scan_ev": 4.09, "levels": [{"charges": "+1/0", "above_valence_edge_in_hse06_ev": 4.51, "below_conduction_edge_in_hse06_ev": 0.75, "above_valence_edge_in_r2scan_ev": 3.58, "notes_on_hse06": ["Here the spin changes on the atoms beside the Cl, and hardly on the Cl itself."]}, {"charges": "0/−1", "above_valence_edge_in_hse06_ev": 4.57, "below_conduction_edge_in_hse06_ev": 0.69, "above_valence_edge_in_r2scan_ev": 3.82, "notes_on_hse06": ["Here a carrier lies mainly on the film's atoms beyond the defect's first neighbours at charge −1, in a trap that the film has anyway or that the defect made."]}], "vertical_levels": [{"from_charge": "0", "to_charge": "+1", "above_valence_edge_in_hse06_ev": 3.4, "below_conduction_edge_in_hse06_ev": 1.86}], "states_in_hse06": [{"charge": "+1", "unpaired_electrons": 0, "lowest_of_the_charges_tried_at_fermi_levels": "below 4.51 eV", "formation_energy_in_hse06_ev": -0.17, "formation_energy_in_r2scan_ev": 0.77, "correction_included_in_hse06_ev": 0.14, "bonds_of_the_added_Cl": "Zr at 2.53, Zr at 2.67, Zr at 2.96 Å", "other_minima": [{"uncorrected_energy_over_this_in_hse06_ev": 0.09, "unpaired_electrons": 0}], "unpaired_electrons_tried_in_either_method": [0], "starts": {"HSE06": 2, "r²SCAN": 9}, "largest_force_ev_per_angstrom": 0.013, "relaxed_positions_of_atoms_that_moved_over_0.15_angstrom": {"O3": [2.63, 1.83, 4.16], "O5": [9.98, 2.65, 10.51], "O11": [7.73, 2.15, 2.73], "O21": [6.93, 7.59, 0.72], "O24": [10.5, 9.86, 1.48], "O26": [7.05, 6.61, 3.36], "O32": [10.07, 2.83, 1.91], "O37": [8.76, 0.71, 0.95], "O40": [6.83, 10.02, 8.87], "O41": [8.52, 10.56, 3.32], "O46": [4.04, 7.86, 4.41], "O51": [2.8, 10.17, 2.88], "O59": [3.0, 7.78, 7.34], "O63": [6.72, 10.21, 0.42], "O65": [7.57, 4.8, 1.91], "Zr75": [5.85, 6.09, 1.77], "Zr81": [7.91, 0.22, 10.36], "Zr84": [0.66, 6.37, 8.65], "Zr85": [8.88, 6.69, 10.74], "Zr88": [9.81, 0.95, 2.76], "Zr93": [8.21, 9.46, 1.55], "Zr104": [5.7, 6.62, 4.93], "Cl108": [6.63, 9.01, 4.2]}}, {"charge": "0", "unpaired_electrons": 1, "carriers": "on or beside the defect", "lowest_of_the_charges_tried_at_fermi_levels": "above 4.51 eV and below 4.57 eV", "formation_energy_in_hse06_ev": 4.34, "formation_energy_in_r2scan_ev": 4.34, "bonds_of_the_added_Cl": "Zr at 2.57, Zr at 2.58, Zr at 2.65, Zr at 2.84 Å", "atoms_with_most_spin": [{"atom": "Zr93", "spin": 0.64, "from_the_added_atom_angstrom": 2.7, "bonds": "O at 2.03, O at 2.10, O at 2.22, O at 2.25, O at 2.36, Cl at 2.65 Å"}], "other_minima": [{"uncorrected_energy_over_this_in_hse06_ev": -0.07, "unpaired_electrons": 1, "carriers": "some trapped elsewhere in the film"}], "unpaired_electrons_tried_in_either_method": [1], "starts": {"HSE06": 2, "r²SCAN": 12}, "largest_force_ev_per_angstrom": 0.034, "relaxed_positions_of_atoms_that_moved_over_0.15_angstrom": {"O18": [7.59, 0.17, 6.24], "O25": [4.29, 7.41, 1.59], "O41": [8.45, 10.46, 3.47], "O46": [4.07, 7.83, 4.36], "O56": [5.79, 7.26, 6.89], "O59": [3.03, 7.77, 7.32], "Zr84": [0.67, 6.4, 8.66], "Zr93": [7.45, 8.95, 2.18], "Zr104": [5.69, 6.58, 4.91], "Cl108": [6.61, 8.98, 4.7]}}, {"charge": "−1", "unpaired_electrons": 0, "carriers": "some trapped elsewhere in the film", "lowest_of_the_charges_tried_at_fermi_levels": "above 4.57 eV", "formation_energy_in_hse06_ev": 8.91, "formation_energy_in_r2scan_ev": 8.17, "correction_included_in_hse06_ev": 0.02, "bonds_of_the_added_Cl": "Zr at 2.52, Zr at 2.65, Zr at 2.88, Zr at 2.98 Å", "trapped_pairs": [{"what": "a pair of electrons", "mainly_on": [{"atom": "Zr93", "share": 0.3, "from_the_added_atom_angstrom": 2.9, "bonds": "O at 2.04, O at 2.08, O at 2.13, O at 2.22, O at 2.38, O at 2.44, Cl at 2.88 Å"}, {"atom": "Zr81", "share": 0.22, "from_the_added_atom_angstrom": 5.4, "bonds": "O at 2.07, O at 2.08, O at 2.13, O at 2.14, O at 2.24, O at 2.25 Å"}]}], "other_minima": [{"uncorrected_energy_over_this_in_hse06_ev": 0.28, "unpaired_electrons": 2}, {"uncorrected_energy_over_this_in_hse06_ev": 0.43, "unpaired_electrons": 2}, {"uncorrected_energy_over_this_in_hse06_ev": 0.6, "unpaired_electrons": 2}], "unpaired_electrons_tried_in_either_method": [0, 2], "starts": {"HSE06": 4, "r²SCAN": 17}, "largest_force_ev_per_angstrom": 0.045, "relaxed_positions_of_atoms_that_moved_over_0.15_angstrom": {"O2": [0.38, 4.51, 8.84], "O5": [10.18, 2.93, 10.42], "O24": [10.45, 9.84, 1.49], "O26": [7.07, 6.56, 3.36], "O30": [9.8, 10.74, 9.14], "O32": [10.13, 3.08, 2.05], "O33": [9.29, 7.63, 1.89], "O36": [8.94, 8.87, 10.75], "O37": [9.48, 1.24, 0.65], "O41": [8.54, 10.48, 3.47], "O46": [4.01, 7.83, 4.47], "O63": [6.61, 10.13, 0.61], "O65": [7.56, 4.72, 1.91], "O71": [5.23, 4.7, 0.42], "Zr75": [5.87, 6.04, 1.76], "Zr78": [8.55, 3.36, 0.79], "Zr81": [8.01, 0.16, 10.78], "Zr93": [8.09, 9.31, 1.75], "Zr104": [5.67, 6.59, 4.92], "Cl108": [6.6, 8.96, 4.19]}}]}